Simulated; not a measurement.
{"material": "amorphous Ti₀.₉Al₀.₁O₁.₉₅ on Ga₂AsSb", "family": "amorphous insulators on silicon, germanium and other cubic channels", "design": {"channel": "Ga2AsSb", "host": "Ti", "guest": "Al", "share": 0.1, "nitrogen": 0}, "what": "one periodic stack of amorphous Ti₀.₉Al₀.₁O₁.₉₅ and Ga₂AsSb(001), with two interfaces", "formula": "Al6Ga48Ti49As20O119Sb20", "method": "A stack is periodic, with two abrupt interfaces on Ga₂AsSb(001), and has no native oxide, interlayer, hydrogen or fixed charge. Both of the channel's faces end in Ga. The insulator has just enough extra anions to take the electrons of the faces' cut bonds. The channel is an unstrained, ordered cell of eight atoms, and not a random alloy. The insulator was melted and quenched between the faces by the learned potential PET-MAD, with every mass set to 25 u, under restraints that keep the channel whole, its back bonds free of anions, the anions apart and the film unpolarised. Then r²SCAN relaxed it for up to about eight steps at one k-point, with the channel's inner planes held, and lined up the two sides by the potentials at their atoms. The insulator's edges are medians over 6 cells of the glass alone, which PET-MAD quenched and r²SCAN relaxed. They are from PBE0 with 1/ε∞ of exact exchange, in one snapshot of PET-MAD's zero-point and 300 K vibrations. The channel's edges are HSE06's at r²SCAN's lattice, with the valence edge raised as spin–orbit coupling raises r²SCAN's. The code is our DFT code, but for the channel's lattice and spin–orbit shift and the glass's ε∞, which are VASP's.", "check_against_measurements": {"summary": "This method failed its check, against internal photoemission from one group on 12 channels and photoemission from seven groups on silicon. Between channels, a change in the insulator's conduction edge over the channel's valence edge was 0.68 eV off (root mean square), where 0.5 was allowed and predicting no change gives 0.70. A change of insulator was 0.69 eV off for electrons, against 0.64, and 0.87 for holes, against 0.92. Without silica, both were about twice as far off as predicting no change. Against internal photoemission, the conduction edges of insulators other than silica lay 0.5 eV too low on silicon, on average, and 0.5 eV too high on germanium. Barriers for holes were 0.7 eV too high on average, and Al₂O₃'s and HfO₂'s on silicon 0.9 to 2.3 eV too high. Nine of the alloy channels weren't compared, SiGe among them. The channel's gap, which the barrier for electrons subtracts, is unchecked, as are the density, the permittivity and the bonds.", "properties": {}}, "caveats": ["The potential feels no long-range field, and it sets where the ions near the interface end up, and so the interface's dipole. Melting eight pairs again in r²SCAN moved their mean barriers by up to 0.7 eV, and the standard errors leave that out.", "A stack has a gap if r²SCAN gives it over 0.3 eV at its one k-point. The others are averaged in, and the mean is unsound if they are the majority.", "By our own rule, a cell is partly crystallised if its cations' strongest Bragg peak is over half a perfect crystal's. Glassy ones have 0.15 to 0.4 of it, and some lie between.", "The hybrid's gaps of these glasses can miss those of real films by about 2 eV either way. Silica's is 9.9 eV against a measured 8.9 (Afanas'ev and Stesmans, 2000)."], "this_stack": {"electron_barrier_ev": 1.147, "hole_barrier_ev": 3.2, "r2scan_gap_at_one_k_point_ev": 0.878}, "mean_of_all_stacks": {"electron_barrier_ev": 1.006, "hole_barrier_ev": 3.342, "percent_with_a_gap": 100.0}, "partly_crystallised": false, "strongest_bragg_peak_of_the_cations": 0.163, "mean_atom_of_the_channel_faces": {"bonds_to_insulator_anions": 2.062, "bonds_to_insulator_cations": 0.25, "bonds_along_the_face": 0.0, "share_with_under_four_bonds": 0.0}, "largest_force_left_ev_angstrom": 0.07, "quench_ps": 14.7, "structure_from_learned_potential": {"lattice_angstrom": [[11.814, 0.0, 0.0], [0.0, 11.814, 0.0], [0.0, 0.0, 33.325]], "sites_fractional": [["Ga", 0.9796, 0.9885, 0.4386], ["Ga", 0.2652, 0.2921, 0.4422], ["Ga", 0.0081, 0.486, 0.4318], ["Ga", 0.2, 0.7286, 0.444], ["Ga", 0.5397, 0.0109, 0.4438], ["Ga", 0.7899, 0.2914, 0.4431], ["Ga", 0.4761, 0.475, 0.4549], ["Ga", 0.755, 0.7982, 0.4457], ["As", 0.1397, 0.381, 0.3906], ["Sb", 0.378, 0.1258, 0.4058], ["As", 0.1166, 0.875, 0.399], ["Sb", 0.3755, 0.6291, 0.4065], ["As", 0.6258, 0.3832, 0.4062], ["Sb", 0.8771, 0.1379, 0.3928], ["As", 0.6268, 0.8795, 0.3948], ["Sb", 0.8624, 0.6331, 0.4034], ["Ga", 0.0182, 0.2547, 0.3517], ["Ga", 0.2449, 0.0036, 0.3572], ["Ga", 0.0019, 0.7461, 0.3555], ["Ga", 0.2528, 0.5141, 0.3534], ["Ga", 0.5117, 0.249, 0.3588], ["Ga", 0.742, 0.0048, 0.3527], ["Ga", 0.5069, 0.7487, 0.3561], ["Ga", 0.7367, 0.5032, 0.3572], ["As", 0.125, 0.125, 0.3102], ["Sb", 0.375, 0.375, 0.3102], ["As", 0.125, 0.625, 0.3102], ["Sb", 0.375, 0.875, 0.3102], ["As", 0.625, 0.125, 0.3102], ["Sb", 0.875, 0.375, 0.3102], ["As", 0.625, 0.625, 0.3102], ["Sb", 0.875, 0.875, 0.3102], ["Ga", 0.0087, 0.0, 0.2659], ["Ga", 0.2413, 0.25, 0.2659], ["Ga", 0.0087, 0.5, 0.2659], ["Ga", 0.2413, 0.75, 0.2659], ["Ga", 0.5087, 0.0, 0.2659], ["Ga", 0.7413, 0.25, 0.2659], ["Ga", 0.5087, 0.5, 0.2659], ["Ga", 0.7413, 0.75, 0.2659], ["As", 0.125, 0.375, 0.2216], ["Sb", 0.375, 0.125, 0.2216], ["As", 0.125, 0.875, 0.2216], ["Sb", 0.375, 0.625, 0.2216], ["As", 0.625, 0.375, 0.2216], ["Sb", 0.875, 0.125, 0.2216], ["As", 0.625, 0.875, 0.2216], ["Sb", 0.875, 0.625, 0.2216], ["Ga", 0.0087, 0.25, 0.1773], ["Ga", 0.2413, 0.0, 0.1773], ["Ga", 0.0087, 0.75, 0.1773], ["Ga", 0.2413, 0.5, 0.1773], ["Ga", 0.5087, 0.25, 0.1773], ["Ga", 0.7413, 0.0, 0.1773], ["Ga", 0.5087, 0.75, 0.1773], ["Ga", 0.7413, 0.5, 0.1773], ["As", 0.125, 0.125, 0.1329], ["Sb", 0.375, 0.375, 0.1329], ["As", 0.125, 0.625, 0.1329], ["Sb", 0.375, 0.875, 0.1329], ["As", 0.625, 0.125, 0.1329], ["Sb", 0.875, 0.375, 0.1329], ["As", 0.625, 0.625, 0.1329], ["Sb", 0.875, 0.875, 0.1329], ["Ga", 0.0089, 0.9984, 0.0876], ["Ga", 0.2396, 0.2494, 0.0904], ["Ga", 0.0093, 0.5012, 0.0869], ["Ga", 0.2391, 0.7485, 0.0882], ["Ga", 0.5205, 0.9926, 0.0884], ["Ga", 0.7407, 0.244, 0.0874], ["Ga", 0.5111, 0.4957, 0.089], ["Ga", 0.7533, 0.7397, 0.0888], ["As", 0.1241, 0.3637, 0.0438], ["Sb", 0.3888, 0.1352, 0.0498], ["As", 0.1313, 0.881, 0.0435], ["Sb", 0.3672, 0.6123, 0.0463], ["As", 0.6245, 0.3676, 0.0438], ["Sb", 0.8675, 0.111, 0.0407], ["As", 0.649, 0.8748, 0.0457], ["Sb", 0.895, 0.6366, 0.041], ["Ga", 0.0138, 0.228, 0.0007], ["Ga", 0.2406, 0.0372, 0.0072], ["Ga", 0.0196, 0.7931, 0.9873], ["Ga", 0.2672, 0.4573, 0.0012], ["Ga", 0.4863, 0.267, 0.997], ["Ga", 0.7804, 0.963, 0.9876], ["Ga", 0.5333, 0.7291, 0.0174], ["Ga", 0.7413, 0.5088, 0.009], ["Ti", 0.7195, 0.1076, 0.8938], ["Ti", 0.4896, 0.9456, 0.7139], ["O", 0.0062, 0.2328, 0.6142], ["O", 0.722, 0.9937, 0.5295], ["O", 0.0385, 0.7325, 0.7732], ["O", 0.4579, 0.575, 0.9398], ["Ti", 0.817, 0.5685, 0.7674], ["O", 0.6747, 0.7809, 0.4918], ["O", 0.8481, 0.5466, 0.7144], ["O", 0.9814, 0.4326, 0.6547], ["O", 0.8763, 0.8459, 0.9665], ["Ti", 0.0619, 0.4409, 0.7821], ["Ti", 0.0817, 0.6603, 0.5113], ["O", 0.7334, 0.8394, 0.8721], ["O", 0.6042, 0.2159, 0.6447], ["O", 0.7174, 0.4649, 0.7764], ["O", 0.8153, 0.2252, 0.4957], ["O", 0.367, 0.3766, 0.4679], ["Ti", 0.5514, 0.063, 0.6339], ["O", 0.3749, 0.1891, 0.8845], ["O", 0.4646, 0.942, 0.9125], ["O", 0.5201, 0.373, 0.9078], ["O", 0.237, 0.888, 0.7741], ["O", 0.562, 0.3662, 0.8311], ["Ti", 0.8053, 0.9347, 0.6323], ["O", 0.6168, 0.8514, 0.7306], ["O", 0.0558, 0.9357, 0.728], ["O", 0.9514, 0.1546, 0.7831], ["Ti", 0.6494, 0.7141, 0.8624], ["O", 0.8318, 0.0716, 0.8534], ["O", 0.2485, 0.0706, 0.7222], ["Ti", 0.5136, 0.0489, 0.8134], ["O", 0.4475, 0.6909, 0.6548], ["Ti", 0.4533, 0.7985, 0.9278], ["O", 0.632, 0.5543, 0.8828], ["O", 0.9726, 0.0817, 0.4853], ["Ti", 0.0963, 0.5626, 0.9286], ["O", 0.5352, 0.5878, 0.5952], ["O", 0.0349, 0.1724, 0.6924], ["O", 0.977, 0.4734, 0.9094], ["Ti", 0.7042, 0.1749, 0.6936], ["O", 0.506, 0.9467, 0.492], ["O", 0.0818, 0.5405, 0.7208], ["Ti", 0.6181, 0.5189, 0.5425], ["O", 0.5898, 0.0886, 0.8677], ["O", 0.6198, 0.7345, 0.9247], ["Ti", 0.359, 0.5156, 0.7747], ["O", 0.4086, 0.6333, 0.8031], ["O", 0.4851, 0.4394, 0.6724], ["Ti", 0.3113, 0.0397, 0.6238], ["O", 0.7943, 0.1236, 0.7366], ["Al", 0.9623, 0.1262, 0.6462], ["O", 0.1418, 0.4651, 0.6096], ["O", 0.2612, 0.7953, 0.8442], ["O", 0.8339, 0.832, 0.5917], ["O", 0.7196, 0.6313, 0.5593], ["O", 0.0547, 0.6482, 0.9696], ["Ti", 0.7908, 0.0579, 0.4889], ["O", 0.9838, 0.9845, 0.6279], ["O", 0.0772, 0.3463, 0.8225], ["Ti", 0.0877, 0.1974, 0.8062], ["Al", 0.3818, 0.4485, 0.9277], ["O", 0.9644, 0.3626, 0.7496], ["O", 0.1867, 0.7526, 0.7082], ["O", 0.3235, 0.596, 0.7296], ["O", 0.7335, 0.4361, 0.5178], ["O", 0.1953, 0.534, 0.787], ["O", 0.1589, 0.5773, 0.546], ["O", 0.2982, 0.7635, 0.9223], ["O", 0.1777, 0.968, 0.8823], ["Ti", 0.1802, 0.7998, 0.8943], ["O", 0.2081, 0.9253, 0.6583], ["O", 0.0937, 0.5937, 0.4598], ["O", 0.8212, 0.2905, 0.6909], ["O", 0.245, 0.1609, 0.6474], ["O", 0.1088, 0.6607, 0.8879], ["O", 0.6599, 0.9725, 0.6155], ["O", 0.7901, 0.845, 0.6743], ["Ti", 0.8426, 0.5036, 0.6618], ["Ti", 0.4584, 0.72, 0.5986], ["Ti", 0.6521, 0.3264, 0.6089], ["O", 0.2099, 0.9793, 0.5861], ["O", 0.9686, 0.8608, 0.8811], ["O", 0.5676, 0.3877, 0.5719], ["O", 0.0598, 0.1532, 0.857], ["O", 0.9963, 0.3048, 0.5387], ["Ti", 0.8803, 0.5625, 0.8583], ["Ti", 0.982, 0.0232, 0.8648], ["O", 0.8184, 0.093, 0.6556], ["O", 0.0943, 0.7479, 0.604], ["Ti", 0.2113, 0.9202, 0.7177], ["O", 0.6062, 0.0501, 0.6912], ["O", 0.3837, 0.3705, 0.9759], ["O", 0.4545, 0.1875, 0.8077], ["O", 0.4299, 0.9846, 0.6598], ["O", 0.3306, 0.4207, 0.8788], ["O", 0.4781, 0.7292, 0.8719], ["O", 0.5309, 0.543, 0.5005], ["Ti", 0.3211, 0.2176, 0.7732], ["O", 0.1696, 0.2571, 0.7579], ["O", 0.6757, 0.087, 0.4553], ["O", 0.7373, 0.017, 0.9377], ["O", 0.6284, 0.616, 0.9951], ["Ti", 0.6067, 0.8814, 0.5241], ["O", 0.6109, 0.2768, 0.7283], ["Ti", 0.4089, 0.3151, 0.8536], ["Ti", 0.79, 0.1095, 0.7934], ["Al", 0.712, 0.754, 0.704], ["O", 0.9476, 0.5347, 0.8049], ["O", 0.7639, 0.7186, 0.7533], ["Al", 0.4843, 0.3472, 0.713], ["O", 0.6974, 0.452, 0.6393], ["O", 0.3747, 0.8374, 0.7122], ["O", 0.8879, 0.4413, 0.5807], ["O", 0.167, 0.7787, 0.4947], ["O", 0.4067, 0.943, 0.8284], ["O", 0.2319, 0.4943, 0.9476], ["Ti", 0.9983, 0.8805, 0.7733], ["Ti", 0.0071, 0.2386, 0.4895], ["O", 0.5119, 0.1599, 0.9581], ["O", 0.3174, 0.7013, 0.5829], ["O", 0.1487, 0.2453, 0.4752], ["O", 0.2911, 0.0465, 0.9524], ["Ti", 0.4137, 0.7722, 0.8273], ["O", 0.8574, 0.6637, 0.902], ["O", 0.1121, 0.8729, 0.948], ["Ti", 0.5593, 0.5558, 0.6516], ["O", 0.8669, 0.6245, 0.6317], ["O", 0.847, 0.9123, 0.7829], ["Ti", 0.2327, 0.9554, 0.8209], ["O", 0.2361, 0.1114, 0.8079], ["O", 0.2332, 0.6059, 0.6544], ["O", 0.112, 0.1122, 0.9841], ["Ti", 0.129, 0.0193, 0.9335], ["Ti", 0.8498, 0.8137, 0.9081], ["O", 0.7154, 0.2343, 0.7999], ["Ti", 0.1898, 0.6276, 0.5975], ["Al", 0.6222, 0.3488, 0.7785], ["Ti", 0.8534, 0.3785, 0.9255], ["O", 0.5292, 0.8233, 0.5682], ["O", 0.8059, 0.4337, 0.8688], ["O", 0.6524, 0.6359, 0.6825], ["O", 0.2036, 0.3627, 0.6855], ["O", 0.9355, 0.3635, 0.4577], ["O", 0.464, 0.0212, 0.7582], ["O", 0.7575, 0.256, 0.5786], ["O", 0.489, 0.4315, 0.758], ["O", 0.9456, 0.6813, 0.5349], ["Ti", 0.6071, 0.5868, 0.9384], ["O", 0.3298, 0.3519, 0.8032], ["O", 0.436, 0.0941, 0.5978], ["Ti", 0.1127, 0.9001, 0.6162], ["O", 0.6603, 0.0054, 0.7953], ["O", 0.0629, 0.958, 0.8168], ["O", 0.5912, 0.7849, 0.8133], ["Ti", 0.2019, 0.2061, 0.6968], ["O", 0.4574, 0.8111, 0.9803], ["Ti", 0.6976, 0.8512, 0.7797], ["Ti", 0.0176, 0.373, 0.5966], ["Ti", 0.6408, 0.3934, 0.8764], ["Ti", 0.8289, 0.34, 0.5411], ["Ti", 0.8492, 0.684, 0.5788], ["Ti", 0.1338, 0.4824, 0.6688], ["Ti", 0.9217, 0.2333, 0.7268], ["Al", 0.3245, 0.6998, 0.6887], ["O", 0.9306, 0.3008, 0.9615], ["O", 0.8501, 0.9192, 0.4606], ["O", 0.9867, 0.0557, 0.9192], ["O", 0.7456, 0.4683, 0.9523], ["O", 0.7387, 0.2652, 0.9038], ["O", 0.7725, 0.6404, 0.8301], ["Ti", 0.1511, 0.6513, 0.747], ["O", 0.3696, 0.2531, 0.7216], ["Ti", 0.4218, 0.0886, 0.9228]]}, "structure_after_r2scan": {"lattice_angstrom": [[11.814, 0.0, 0.0], [0.0, 11.814, 0.0], [0.0, 0.0, 33.325]], "sites_fractional": [["Ga", 0.9793, 0.9871, 0.4377], ["Ga", 0.2652, 0.2913, 0.4416], ["Ga", 0.0088, 0.4848, 0.4307], ["Ga", 0.1985, 0.7277, 0.443], ["Ga", 0.5377, 0.0083, 0.4428], ["Ga", 0.7905, 0.2888, 0.4412], ["Ga", 0.4756, 0.4747, 0.4533], ["Ga", 0.755, 0.7974, 0.4449], ["As", 0.1412, 0.381, 0.39], ["Sb", 0.3767, 0.1247, 0.406], ["As", 0.1159, 0.8733, 0.3985], ["Sb", 0.375, 0.6302, 0.4067], ["As", 0.6259, 0.3817, 0.4057], ["Sb", 0.8781, 0.1363, 0.3918], ["As", 0.6257, 0.8777, 0.3942], ["Sb", 0.8622, 0.6317, 0.4037], ["Ga", 0.0189, 0.2555, 0.3512], ["Ga", 0.2452, 0.0035, 0.357], ["Ga", 0.0009, 0.7444, 0.3552], ["Ga", 0.2543, 0.5154, 0.3531], ["Ga", 0.5105, 0.2475, 0.3586], ["Ga", 0.7407, 0.0036, 0.3525], ["Ga", 0.5058, 0.7475, 0.3556], ["Ga", 0.7365, 0.503, 0.3569], ["As", 0.125, 0.125, 0.3102], ["Sb", 0.375, 0.375, 0.3102], ["As", 0.125, 0.625, 0.3102], ["Sb", 0.375, 0.875, 0.3102], ["As", 0.625, 0.125, 0.3102], ["Sb", 0.875, 0.375, 0.3102], ["As", 0.625, 0.625, 0.3102], ["Sb", 0.875, 0.875, 0.3102], ["Ga", 0.0087, 0.0, 0.2659], ["Ga", 0.2413, 0.25, 0.2659], ["Ga", 0.0087, 0.5, 0.2659], ["Ga", 0.2413, 0.75, 0.2659], ["Ga", 0.5087, 0.0, 0.2659], ["Ga", 0.7413, 0.25, 0.2659], ["Ga", 0.5087, 0.5, 0.2659], ["Ga", 0.7413, 0.75, 0.2659], ["As", 0.125, 0.375, 0.2216], ["Sb", 0.375, 0.125, 0.2216], ["As", 0.125, 0.875, 0.2216], ["Sb", 0.375, 0.625, 0.2216], ["As", 0.625, 0.375, 0.2216], ["Sb", 0.875, 0.125, 0.2216], ["As", 0.625, 0.875, 0.2216], ["Sb", 0.875, 0.625, 0.2216], ["Ga", 0.0087, 0.25, 0.1773], ["Ga", 0.2413, 0.0, 0.1773], ["Ga", 0.0087, 0.75, 0.1773], ["Ga", 0.2413, 0.5, 0.1773], ["Ga", 0.5087, 0.25, 0.1773], ["Ga", 0.7413, 0.0, 0.1773], ["Ga", 0.5087, 0.75, 0.1773], ["Ga", 0.7413, 0.5, 0.1773], ["As", 0.125, 0.125, 0.1329], ["Sb", 0.375, 0.375, 0.1329], ["As", 0.125, 0.625, 0.1329], ["Sb", 0.375, 0.875, 0.1329], ["As", 0.625, 0.125, 0.1329], ["Sb", 0.875, 0.375, 0.1329], ["As", 0.625, 0.625, 0.1329], ["Sb", 0.875, 0.875, 0.1329], ["Ga", 0.0065, 0.0001, 0.0872], ["Ga", 0.2399, 0.2492, 0.0903], ["Ga", 0.0099, 0.5012, 0.0873], ["Ga", 0.2386, 0.7487, 0.088], ["Ga", 0.5199, 0.9935, 0.0889], ["Ga", 0.7401, 0.2436, 0.0871], ["Ga", 0.508, 0.4977, 0.0888], ["Ga", 0.7535, 0.7399, 0.0894], ["As", 0.123, 0.3639, 0.043], ["Sb", 0.3871, 0.1329, 0.049], ["As", 0.1268, 0.8791, 0.0427], ["Sb", 0.3661, 0.6142, 0.0444], ["As", 0.6211, 0.3674, 0.0432], ["Sb", 0.8635, 0.1111, 0.0386], ["As", 0.6494, 0.8761, 0.0462], ["Sb", 0.8928, 0.6347, 0.0409], ["Ga", 0.0109, 0.2303, 0.9999], ["Ga", 0.2356, 0.0343, 0.0082], ["Ga", 0.0082, 0.7864, 0.9881], ["Ga", 0.2653, 0.4572, 0.0006], ["Ga", 0.4829, 0.2665, 0.9968], ["Ga", 0.7748, 0.9584, 0.9866], ["Ga", 0.5335, 0.7311, 0.0173], ["Ga", 0.7389, 0.5073, 0.0089], ["Ti", 0.7161, 0.1059, 0.8924], ["Ti", 0.4832, 0.9435, 0.7125], ["O", 0.996, 0.2332, 0.6144], ["O", 0.7187, 0.9929, 0.5276], ["O", 0.0307, 0.7303, 0.7728], ["O", 0.4623, 0.5699, 0.9398], ["Ti", 0.8071, 0.5677, 0.7667], ["O", 0.6748, 0.7799, 0.4912], ["O", 0.8438, 0.5492, 0.7137], ["O", 0.9713, 0.4359, 0.6543], ["O", 0.8675, 0.8404, 0.9661], ["Ti", 0.0514, 0.4409, 0.7817], ["Ti", 0.0796, 0.6606, 0.5102], ["O", 0.7172, 0.8443, 0.8652], ["O", 0.5972, 0.2144, 0.6435], ["O", 0.7092, 0.461, 0.7734], ["O", 0.8121, 0.2248, 0.4943], ["O", 0.3672, 0.3766, 0.4667], ["Ti", 0.543, 0.0624, 0.6325], ["O", 0.3687, 0.1861, 0.884], ["O", 0.4665, 0.95, 0.9095], ["O", 0.511, 0.364, 0.9058], ["O", 0.2278, 0.8837, 0.7741], ["O", 0.5566, 0.3644, 0.8303], ["Ti", 0.7969, 0.9356, 0.6301], ["O", 0.6099, 0.8497, 0.729], ["O", 0.0489, 0.932, 0.7276], ["O", 0.9444, 0.1527, 0.7821], ["Ti", 0.6484, 0.7103, 0.8601], ["O", 0.8273, 0.0755, 0.8522], ["O", 0.2419, 0.0654, 0.7203], ["Ti", 0.5082, 0.048, 0.8116], ["O", 0.4428, 0.6872, 0.6548], ["Ti", 0.4615, 0.8072, 0.9266], ["O", 0.6257, 0.5489, 0.8825], ["O", 0.9718, 0.083, 0.4837], ["Ti", 0.0938, 0.5618, 0.9276], ["O", 0.5296, 0.5852, 0.595], ["O", 0.0261, 0.1687, 0.6919], ["O", 0.9659, 0.4856, 0.9061], ["Ti", 0.6972, 0.1726, 0.6932], ["O", 0.506, 0.9441, 0.4914], ["O", 0.0756, 0.5415, 0.7198], ["Ti", 0.6147, 0.5171, 0.5418], ["O", 0.5929, 0.0922, 0.8638], ["O", 0.6235, 0.7379, 0.923], ["Ti", 0.3504, 0.5132, 0.7755], ["O", 0.3981, 0.6284, 0.8051], ["O", 0.4794, 0.4368, 0.6716], ["Ti", 0.3031, 0.0382, 0.6227], ["O", 0.7877, 0.1195, 0.7356], ["Al", 0.953, 0.1254, 0.6458], ["O", 0.1309, 0.4673, 0.6088], ["O", 0.2607, 0.799, 0.8455], ["O", 0.8269, 0.8354, 0.5887], ["O", 0.7149, 0.6314, 0.5583], ["O", 0.0513, 0.6448, 0.9681], ["Ti", 0.7881, 0.0572, 0.487], ["O", 0.9746, 0.9847, 0.627], ["O", 0.0684, 0.3439, 0.821], ["Ti", 0.0813, 0.1947, 0.8053], ["Al", 0.3788, 0.4477, 0.9275], ["O", 0.9572, 0.3616, 0.7484], ["O", 0.1801, 0.7492, 0.707], ["O", 0.3181, 0.5956, 0.7301], ["O", 0.7289, 0.434, 0.5166], ["O", 0.1868, 0.531, 0.7862], ["O", 0.1579, 0.5784, 0.5451], ["O", 0.306, 0.7683, 0.9246], ["O", 0.1687, 0.9658, 0.8832], ["Ti", 0.1859, 0.8009, 0.8974], ["O", 0.1992, 0.9229, 0.6575], ["O", 0.0952, 0.5933, 0.4588], ["O", 0.8137, 0.2862, 0.6903], ["O", 0.2361, 0.1587, 0.6465], ["O", 0.1105, 0.6664, 0.8892], ["O", 0.6512, 0.9739, 0.6129], ["O", 0.7818, 0.8452, 0.6717], ["Ti", 0.8346, 0.5107, 0.6605], ["Ti", 0.4544, 0.7188, 0.5985], ["Ti", 0.649, 0.3241, 0.608], ["O", 0.2009, 0.9785, 0.5854], ["O", 0.9412, 0.8684, 0.8816], ["O", 0.5635, 0.3858, 0.5714], ["O", 0.0565, 0.1518, 0.8561], ["O", 0.9906, 0.3058, 0.5384], ["Ti", 0.8699, 0.563, 0.8579], ["Ti", 0.9765, 0.0235, 0.8659], ["O", 0.8086, 0.0923, 0.6543], ["O", 0.0879, 0.7479, 0.6026], ["Ti", 0.2051, 0.9159, 0.7172], ["O", 0.5971, 0.0482, 0.6895], ["O", 0.3791, 0.3679, 0.9749], ["O", 0.4487, 0.187, 0.8063], ["O", 0.4223, 0.9806, 0.6578], ["O", 0.3247, 0.4208, 0.8786], ["O", 0.4787, 0.7301, 0.8717], ["O", 0.529, 0.5424, 0.4996], ["Ti", 0.3149, 0.219, 0.7735], ["O", 0.1623, 0.2518, 0.7567], ["O", 0.673, 0.0853, 0.4538], ["O", 0.7388, 0.9932, 0.932], ["O", 0.6316, 0.6202, 0.9943], ["Ti", 0.6059, 0.8789, 0.5234], ["O", 0.6019, 0.2738, 0.7272], ["Ti", 0.4049, 0.3142, 0.855], ["Ti", 0.7833, 0.1069, 0.7927], ["Al", 0.7062, 0.7544, 0.7024], ["O", 0.9375, 0.5336, 0.8042], ["O", 0.7581, 0.7192, 0.7512], ["Al", 0.4754, 0.3455, 0.7125], ["O", 0.6934, 0.4513, 0.638], ["O", 0.367, 0.8351, 0.7111], ["O", 0.8783, 0.4393, 0.58], ["O", 0.1627, 0.7795, 0.4937], ["O", 0.4037, 0.942, 0.8267], ["O", 0.2299, 0.4947, 0.9467], ["Ti", 0.9929, 0.8788, 0.7734], ["Ti", 0.0063, 0.2385, 0.4888], ["O", 0.5096, 0.1604, 0.9568], ["O", 0.3122, 0.7045, 0.5833], ["O", 0.1473, 0.2473, 0.4746], ["O", 0.2859, 0.041, 0.9526], ["Ti", 0.4117, 0.7707, 0.8272], ["O", 0.828, 0.6715, 0.8969], ["O", 0.1034, 0.8684, 0.9476], ["Ti", 0.5546, 0.5532, 0.6508], ["O", 0.8629, 0.6286, 0.6294], ["O", 0.8416, 0.9101, 0.782], ["Ti", 0.225, 0.9518, 0.821], ["O", 0.2302, 0.1084, 0.807], ["O", 0.2275, 0.6034, 0.6537], ["O", 0.1093, 0.1125, 0.9839], ["Ti", 0.1219, 0.0165, 0.9351], ["Ti", 0.8217, 0.8258, 0.908], ["O", 0.7081, 0.2317, 0.7979], ["Ti", 0.1842, 0.6275, 0.5968], ["Al", 0.6132, 0.3462, 0.7775], ["Ti", 0.8501, 0.38, 0.924], ["O", 0.5273, 0.8186, 0.5678], ["O", 0.7991, 0.4307, 0.8672], ["O", 0.6523, 0.6345, 0.68], ["O", 0.1912, 0.3594, 0.684], ["O", 0.9365, 0.3606, 0.4562], ["O", 0.4584, 0.0206, 0.7565], ["O", 0.7519, 0.2511, 0.5772], ["O", 0.4805, 0.4284, 0.7575], ["O", 0.9415, 0.6797, 0.5332], ["Ti", 0.6102, 0.5896, 0.9384], ["O", 0.3222, 0.351, 0.8033], ["O", 0.4266, 0.0942, 0.5968], ["Ti", 0.1037, 0.8996, 0.6157], ["O", 0.6545, 0.0019, 0.793], ["O", 0.057, 0.9549, 0.8175], ["O", 0.5816, 0.7756, 0.8095], ["Ti", 0.1951, 0.2031, 0.6964], ["O", 0.4724, 0.8203, 0.9784], ["Ti", 0.6914, 0.8473, 0.779], ["Ti", 0.0083, 0.3722, 0.5956], ["Ti", 0.6349, 0.3901, 0.876], ["Ti", 0.823, 0.3363, 0.5399], ["Ti", 0.8442, 0.687, 0.5767], ["Ti", 0.1243, 0.4817, 0.6678], ["Ti", 0.9148, 0.2308, 0.7263], ["Al", 0.3188, 0.6957, 0.6883], ["O", 0.9345, 0.306, 0.9586], ["O", 0.8495, 0.9185, 0.4596], ["O", 0.9823, 0.0599, 0.9196], ["O", 0.7432, 0.4682, 0.9514], ["O", 0.7345, 0.2627, 0.9038], ["O", 0.7616, 0.6358, 0.8256], ["Ti", 0.1446, 0.6506, 0.7469], ["O", 0.3595, 0.2523, 0.7209], ["Ti", 0.4133, 0.0893, 0.924]]}, "definitions": "The barrier for holes is the channel's valence edge less the insulator's, and that for electrons is the insulator's conduction edge less the channel's. By our own rule, the glass's valence edge passes over one filled level for every 20 anions, which in oxides usually puts it 0.2 to 0.7 eV under the highest, and with nitrogen can put it further. Its conduction edge passes over up to as many empty levels that are spread over fewer than ten atoms.", "run_times": ["r²SCAN and HSE06 on the channel's crystal in our DFT code (8 atoms): 91 s on 16 vCPUs (AMD EPYC).", "melt, quench and vibrations of the glass with PET-MAD, 6 runs (106 atoms): 2,330 to 3,290 s each on 4 vCPUs (AMD EPYC).", "r²SCAN relaxation of the glass in our DFT code, 6 runs (106 atoms): 191 to 702 s each on 16 vCPUs (AMD EPYC, Intel Xeon).", "levels of the glass in our DFT code, once with HSE06 and twice with dielectric-dependent PBE0, 6 runs (106 atoms): 245 to 395 s each on 16 vCPUs (AMD EPYC).", "melt and quench of the insulator on the channel with PET-MAD, 10 runs (262 atoms): 680 to 1,458 s each on 16 vCPUs (AMD EPYC, Intel Xeon).", "r²SCAN relaxation of the stack in our DFT code, 10 runs (262 atoms): 291 to 994 s each on 16 vCPUs (AMD EPYC, Intel Xeon)."]}